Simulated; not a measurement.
{"formula": "SrRhB", "space_group": "P4/nmm", "property": "one free layer's structure and bands, and the energy to peel it off the crystal", "method": {"name": "r²SCAN+rVV10", "program": "dft", "known_error": "In our tests its exfoliation energies lay within the wide scatter of measurements for three crystals and 35% under the one measurement for a fourth, and of gapless layers only graphene has been compared, whose work function it put 0.3 eV too low."}, "notes": ["The layer's values leave out spin–orbit coupling.", "The layer was relaxed with about 14 Å of vacuum between its images, keeping its symmetry, and wasn't tested for distortions or unstable vibrations. Its cell is converged to about 0.3% by its stress, with any steps made between relaxations in fixed cells.", "The space group and the ground state are the bulk crystal's, as are the sizes of the errors in the later notes, though their warnings about the method hold for the layer too."], "caution": "Some of these results are doubtful; see the notes after them.", "values": {"exfoliation_energy_meV_per_Å2": 61.6, "exfoliation_energy_meV_per_atom": 154, "layer_band_gap_eV": 0.0, "layer_states_at_fermi_level_per_eV_per_atom": 0.42, "layer_work_function_eV": 3.17, "layer_magnetic_order": "none", "layer_thickness_between_outermost_nuclei_Å": 4.98, "layer_strain_when_freed_percent": -0.5, "layer_spacing_in_the_crystal_Å": 8.78, "shortest_contact_between_layers_Å": 4.59}, "structure": {"free_layer": {"layer_group_in_its_standard_setting": "p4/nmm", "cell": {"a": 3.856, "b": 3.856, "gamma": 90.0}, "columns": ["element", "x", "y", "height_Å"], "atoms": [["Sr", 0.5, 0.5, -2.49], ["Sr", 0.0, 0.0, 2.49], ["Rh", 0.0, 0.5, 0.0], ["Rh", 0.5, 0.0, 0.0], ["B", 0.0, 0.0, -0.923], ["B", 0.5, 0.5, 0.923]], "relaxed_in": "r²SCAN+rVV10"}, "bulk_crystal": {"origin_choice": 2, "cell": {"a": 3.875, "c": 8.785}, "sites": [["Sr", "2c", 0.25, 0.25, 0.2906], ["Rh", "2a", 0.75, 0.25, 0], ["B", "2c", 0.25, 0.25, 0.9026]], "relaxed_in": "r²SCAN+rVV10", "starting_structure": "a calculated one from the Alexandria database"}}, "ground_state": {"method": "r²SCAN+rVV10", "program": "dft", "energy_above_hull_meV_per_atom": 34, "magnetic_order": "none"}, "notes_on_the_results": {"notes": ["Those differ slightly, which adds to the error of any difference between the runs, and can by itself fail a check.", "The shortest contact between the crystal's layers is Sr–Sr, which may be partly a chemical bond, unlike those in the van der Waals crystals of our tests."]}, "run_times": {"this_property": ["r²SCAN+rVV10 single point (6 atoms, 1,568 k-points): 19 s on 4 vCPUs (AMD EPYC).", "r²SCAN+rVV10 single point (6 atoms, 1,568 k-points): 11 s on 16 vCPUs (AMD EPYC).", "r²SCAN+rVV10 single point, 4 runs (6 atoms, cell with vacuum): from 13 s (225 k-points) to 53 s (196 k-points, spin-polarised) on 4 vCPUs (AMD EPYC), summing to 2.2 min.", "r²SCAN+rVV10 relaxation in a fixed cell, 3 runs (6 atoms, 196 k-points, cell with vacuum): from 18 s (4 steps) to 66 s (spin-polarised, 5 steps) on 16 vCPUs (AMD EPYC), summing to 1.7 min.", "r²SCAN+rVV10 single point with band energies (6 atoms, 225 k-points, bands at 111 k-points, cell with vacuum): 11 s on 16 vCPUs (AMD EPYC).", "Together these used 43 vCPU-minutes."]}}